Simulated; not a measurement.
{"formula": "Cs3CuCl5", "space_group": "I422", "property": "orbital make-up of the electronic states", "method": {"name": "r²SCAN+U+rVV10 (U = 3 eV on Cu), with Löwdin's projections of the states", "program": "our DFT code", "known_error": "In our tests on eleven compounds of Cr to Ni, VASP's U, which acts on other orbitals than our DFT code's, gave the d states 1 to 9 points more of the valence edge, in one made the lowest empty state another band's, and moved the d states' centre up by up to 0.4 eV and the anion's p down by up to 0.6 in the five where those were compared, while another choice of orbitals often changes a share by 10 to 60% of itself."}, "notes": ["Our DFT code projects the states on free atoms' orbitals, made orthogonal by Löwdin's method, and our own script averages over energy, so counts and shares are approximate.", "A shell's centre is the mean energy of the middle 80% of its filled states, over all its element's atoms, and its marks are the means around their 10% and 90% points. Its count includes its share of the bonds, so a formally empty shell has one too.", "Energies are from the valence-band top, and states are counted down to −12 eV, or −17 for Cs 5p and Cl 3p. A shell may have gaps between its marks, so its centre is a mean and needn't be a level. Weight in a distant band can pull a mark far out, and the centre too.", "The U lowers the filled states of the shell that it acts on and raises the empty ones, so these figures depend on its size.", "The shares of the highest filled and the lowest empty state are means over any states that are degenerate with them. Those within 0.3 eV can differ, since a flatter band nearby can outweigh that state.", "The rest of the states lies in shells that aren't named, such as most elements' outer s, or in no orbital, as between the atoms. Most metals' empty p shells aren't projected on, so their neighbours' counts and shares take in part of that weight.", "The empty d shell of Cs isn't projected on, so the other atoms' shares take in part of that weight.", "These states are calculated without spin–orbit coupling, which would split Cs 5p.", "The remaining notes are on the crystal's structure and ground state.", "In our tests on five chlorides and bromides, the gap in r²SCAN with a U was up to 1.5 eV too narrow.", "r²SCAN+U+rVV10 can choose the wrong magnetic order, or give one to a crystal that really has none.", "With a U, an order of the d orbitals can distort a crystal far more than it really does."], "caution": "The crystal's structure or ground state is in some doubt; see the notes after the results.", "structure": {"cell": {"a": 9.043, "c": 14.68}, "sites": [["Cs", "2a", 0, 0, 0], ["Cs", "2b", 0, 0, 0.5], ["Cs", "8j", 0.1643, 0.6643, 0.25], ["Cu", "4c", 0, 0.5, 0], ["Cl", "4e", 0, 0, 0.2381], ["Cl", "16k", 0.1225, 0.3489, 0.4053]], "relaxed_in": "r²SCAN+U+rVV10 (U = 3 eV on Cu)", "starting_structure": "a calculated one from the Alexandria database"}, "values": {"filled_shells": {"Cs 5p": {"electrons_per_atom": 6.0, "centre_eV": -6.18, "lower_mark_eV": -6.5, "upper_mark_eV": -5.8}, "Cu 3d": {"electrons_per_atom": 9.3, "centre_eV": -3.51, "lower_mark_eV": -4.7, "upper_mark_eV": -1.0}, "Cl 3p": {"electrons_per_atom": 5.7, "centre_eV": -1.23, "lower_mark_eV": -3.3, "upper_mark_eV": -0.2}}, "shares_within_0.3_eV_of_the_valence_band_top_percent": {"Cl 3p": 94, "Cu 3d": 2, "the rest": 4}, "shares_within_0.3_eV_of_the_conduction_band_bottom_percent": {"Cu 3d": 59, "Cl 3p": 38, "the rest": 3}, "shares_of_the_highest_filled_state_percent": {"Cl 3p": 94, "Cu 3d": 1, "the rest": 5}, "shares_of_the_lowest_empty_state_percent": {"Cu 3d": 60, "Cl 3p": 38, "the rest": 3}, "other_spins_edge_below_the_valence_band_top_eV": 0.01, "other_spins_edge_above_the_conduction_band_bottom_eV": 4.24, "top_and_bottom_have_opposite_spins": true}, "ground_state": {"method": "r²SCAN+U+rVV10", "program": "our DFT code", "energy_above_hull_meV_per_atom": 22, "magnetic_order": "ferromagnetic", "kind_of_order_is_decided_in_this_method": false}, "notes_on_the_results": {"notes": ["The highest energy at which Cs 5p holds most of the states is −5.91 eV, and the next band begins 0.60 eV above that.", "The remaining notes are on the crystal's structure and ground state.", "The crystal's relaxation began in space group I4/mcm with 18 atoms in the primitive cell, and didn't keep that symmetry.", "The magnetic order is undecided, since the lowest states are too close to rank with confidence.", "The electrons with a U may settle in several states, and this is the lowest that a search found in this cell."]}, "run_times": {"this_property": ["Our DFT code, r²SCAN+U+rVV10 single point with density of states (18 atoms, 4×4×4 k-mesh, 8×8×8 k-mesh for the density of states, spin-polarised): 1.8 min on 16 vCPUs (AMD EPYC)."]}}